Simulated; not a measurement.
{"formula": "ZrTi2In", "space_group": "P4/mmm", "property": "Bader charges", "method": {"name": "r²SCAN, with Bader's analysis of the density", "program": "our DFT code", "known_error": "In our tests on over 100 crystals, our DFT code's and VASP's mean charges of an element differed by 0.01 e in the median, and by about 0.3 e at most, in perchlorates, where our DFT code's match a calculation with all the electrons."}, "notes": ["A Bader charge is not an oxidation state: in a salt it's usually smaller, and in an alloy it also counts how the atoms share the space.", "Our own script averages the atoms' charges, and gives any maximum of the density on a bond between two like atoms of a non-metal or metalloid to those atoms.", "Electrons between the atoms, as in an electride, count as an atom's unless the density has a maximum there.", "The remaining notes are on the crystal's structure and ground state.", "r²SCAN can give a metal moments that are too large, or that the real one lacks, and can choose the wrong order."], "structure": {"cell": {"a": 4.312, "c": 4.264}, "sites": [["Zr", "1a", 0, 0, 0], ["Ti", "2e", 0, 0.5, 0.5], ["In", "1c", 0.5, 0.5, 0]], "relaxed_in": "r²SCAN", "starting_structure": "a calculated one from the Alexandria database"}, "values": {"mean_charges_e": {"Zr": 0.53, "Ti": 0.53, "In": -1.59}, "mean_basin_volumes_Å3": {"Zr": 19.5, "Ti": 15.8, "In": 28.2}}, "ground_state": {"method": "r²SCAN", "program": "our DFT code", "energy_above_hull_meV_per_atom": 14, "magnetic_order": "antiferromagnetic"}, "run_times": {"this_property": ["Our DFT code, r²SCAN single point with Bader charges (8 atoms, 512 k-points, spin-polarised): 33 s on 4 vCPUs (AMD EPYC)."]}}